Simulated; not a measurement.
{"formula": "Sc2CoCu", "space_group": "Fm-3m", "property": "relaxed structure and formation energy", "method": {"name": "r²SCAN", "program": "dft", "known_error": "On magnetic metals in our tests, it missed measured formation enthalpies by 0.08 eV per atom and volumes by 2% on average. Its competing phases and elements may have used any of our builds. Put on one zero, their energies agreed within 0.13 meV per atom in nine of ten, but about one magnetic run in fifty ended in another state."}, "notes": ["A learned potential took the relaxation's first steps, and DFT finished it. No distortion of lower symmetry was looked for, except any that an order of spins or orbitals brings, so the crystal may be unstable against one.", "The hull is built from a list of measured and predicted phases of these elements, in the same method. Most of those were relaxed by a learned potential and then loosely by DFT, which in a few left the potential's cell as it was.", "In our tests the cohesive energies of 22 transition metals missed by 0.4 eV per atom on average, and a compound carries its elements' errors in proportion.", "The states at the Fermi level are averaged over about 0.1 eV.", "The formation energy is relative to hcp Sc (ferromagnetic in r²SCAN, unlike the real metal; the moments lower that metal by about 40 meV per Sc atom), ferromagnetic fcc Co (lower in r²SCAN than its usual form) and fcc Cu.", "The relaxed crystal is itself among the listed phases, one from the Materials Project.", "r²SCAN puts the magnetic metals Cr, Fe and Co too low in energy beside many of their compounds, so one that has been made can seem unstable, most of all where that element is among its competing phases. In our tests, the formation energies of CoSb, Co₂P, Zr₂Co, HfCo₂, FeGe, FeSi and Cr₃Si lay about 0.1 to 0.2 eV per atom above measured ones, but those of Pt's alloys with Cr or Fe (CrPt₃, FePt, FePt₃ and Fe₃Pt) lay about as far below.", "r²SCAN can give a metal moments that are too large, or that the real one lacks, and can choose the wrong order."], "caution": "Some of these results are doubtful; see the notes after them.", "values": {"formation_energy_eV_per_atom": -0.254, "energy_above_hull_meV_per_atom": 40, "cohesive_energy_eV_per_atom": 4.42, "band_gap_eV": 0.0, "states_at_fermi_level_per_eV_per_atom": 0.53, "unenhanced_sommerfeld_coefficient_mJ_per_K2_per_mol_of_atoms": 1.24, "density_g_per_cm3": 5.4, "volume_Å3_per_atom": 16.33, "magnetic_order": "antiferromagnetic", "kind_of_order_is_decided_in_this_method": true, "net_moment_μB_per_formula_unit": 0.0, "dimensions_of_bonding": 3, "is_polar": false, "nearest_neighbours_Å": {"Sc–Co": 2.77, "Sc–Cu": 2.77}, "neighbours": {"Sc": "4 Co at 2.77 Å, 4 Cu at 2.77 Å and 6 Sc at 3.20 Å", "Co": "8 Sc at 2.77 Å and 6 Cu at 3.20 Å", "Cu": "8 Sc at 2.77 Å and 6 Co at 3.20 Å"}, "lowest_mixture_of_other_formulas": [{"formula": "Sc3Co2Cu", "space_group": "P4/mmm", "share_of_atoms": 0.5, "formation_energy_eV_per_atom": -0.297, "structure_is_from": "Alexandria"}, {"formula": "Sc3CoCu2", "space_group": "P4/mmm", "share_of_atoms": 0.5, "formation_energy_eV_per_atom": -0.286, "structure_is_from": "OQMD"}], "energy_above_that_mixture_meV_per_atom": 38}, "structure": {"cell": {"a": 6.393}, "sites": [["Sc", "8c", 0.25, 0.25, 0.25], ["Co", "4a", 0, 0, 0], ["Cu", "4b", 0.5, 0.5, 0.5]], "relaxed_in": "r²SCAN", "before_relaxation": {"source": "a calculated one from the Materials Project", "space_group": "Fm-3m", "cell": {"a": 6.393}, "sites": [["Sc", "8c", 0.25, 0.25, 0.25], ["Co", "4a", 0, 0, 0], ["Cu", "4b", 0.5, 0.5, 0.5]]}}, "notes_on_the_results": {"notes": ["The crystal lies 40 meV per atom above another structure of this formula, one from Alexandria in space group P4/mmm. That structure has a formation energy of −0.294 eV per atom and 16.3 Å³ per atom, and is listed with 4 atoms in its primitive cell. On its own mesh of k-points, that structure's gap is zero in r²SCAN.", "In its magnetic order, a distortion strains the crystal by up to 1.9%, which is averaged out in the structure that is given."]}, "run_times": {"relaxation_and_ground_state": ["The learned potential PET-OMat, first guess at the structure, which DFT may not use (4 atoms): 8 s on 4 vCPUs (AMD EPYC).", "r²SCAN single point, 6 runs: from 5 s (4 atoms, 9×9×9 k-mesh, light settings) to 20 s (8 atoms, 432 k-points, spin-polarised, light settings) on 4 vCPUs (Intel Xeon), summing to 66 s.", "r²SCAN single point, 4 runs (spin-polarised): from 10 s (16 atoms, 216 k-points, light settings) to 64 s (16 atoms, 864 k-points) on 16 vCPUs (Intel Xeon), summing to 1.8 min.", "r²SCAN relaxation (4 atoms, 9×9×9 k-mesh, spin-polarised, 5 steps): 9 s on 4 vCPUs (Intel Xeon).", "r²SCAN relaxation, 4 runs (spin-polarised): from 9 s (4 atoms, 3,456 k-points, 4 steps) to 26 s (8 atoms, 1,728 k-points, 4 steps) on 16 vCPUs (Intel Xeon), summing to 66 s.", "r²SCAN single point with band energies (16 atoms, 864 k-points, bands at 99 k-points, spin-polarised): 86 s on 16 vCPUs (Intel Xeon).", "Together these used 75 vCPU-minutes."]}}